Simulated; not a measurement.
{"formula": "CoFeSbO6", "space_group": "P-31c", "property": "band gap", "method": {"name": "HSE06, without phonons or spin–orbit coupling, but for the values that name the coupling", "program": "dft", "known_error": "In our tests on 44 magnetic insulators of 3d metals, HSE06 missed the measured gap, mostly an edge of absorption, by 0.7 eV on average, and was usually too wide."}, "notes": ["That is with the moments along c, and is only an estimate, since a magnet's band edges may be other states in the two methods.", "The remaining notes are on the crystal's structure and ground state.", "r²SCAN+U can choose the wrong magnetic order, or give one to a crystal that really has none."], "values": {"band_gap_eV": 1.94, "gap_type": "direct", "valence_top_at": "Γ", "conduction_bottom_at": "Γ", "least_direct_gap_eV": 1.94, "band_gap_with_spin_orbit_eV": 1.94, "sizes_of_the_largest_moments_within_atomic_spheres_μB": {"Fe": 4.11, "Co": 1.04}}, "structure": {"cell": {"a": 4.953, "c": 8.68}, "sites": [["Co", "2c", "1/3", "2/3", 0.25], ["Fe", "2b", 0, 0, 0], ["Sb", "2d", "2/3", "1/3", 0.25], ["O", "12i", 0.0165, 0.3528, 0.1306]], "relaxed_in": "r²SCAN+U (U = 2.3 eV on Co and 2.5 eV on Fe)", "starting_structure": "a calculated one from the Alexandria database"}, "ground_state": {"method": "r²SCAN+U", "program": "dft", "energy_above_hull_meV_per_atom": 117, "band_gap_eV": 0.9, "band_gap_with_spin_orbit_eV": 0.89, "magnetic_order": "ferromagnetic"}, "notes_on_the_results": {"notes": ["Both edges belong to the minority spin.", "Spin–orbit coupling doesn't change the gap in r²SCAN+U on this structure, and so is taken not to change HSE06's."]}, "run_times": {"this_property": ["HSE06 single point with band energies (18 atoms, 48 k-points, bands at 2 k-points, spin-polarised): 58 s on 16 vCPUs (AMD EPYC)."]}}